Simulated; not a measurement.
{"formula": "Cr2IrTe6", "space_group": "C2/m", "property": "altermagnetism and spin splitting", "method": {"name": "r²SCAN+rVV10", "program": "dft", "known_error": "Its classing of a given order agreed with a second analysis for all 137 antiferromagnets in our tests, so it is as sure as the calculated order and structure."}, "notes": ["These values belong to the calculated collinear order, which may well not be the real one, and another order would have others.", "The values leave out spin–orbit coupling.", "The remaining notes are on the crystal's structure and ground state.", "r²SCAN+rVV10 can give a metal moments that are too large, or that the real one lacks, and can choose the wrong order."], "structure": {"cell": {"a": 13.497, "b": 3.91, "c": 8.896, "beta": 101.44}, "sites": [["Cr", "4i", 0.3294, 0, 0.6616], ["Ir", "2a", 0, 0, 0], ["Te", "4i", 0.0291, 0, 0.3054], ["Te", "4i", 0.3099, 0, 0.3532], ["Te", "4i", 0.3641, 0, 0.9728]], "relaxed_in": "r²SCAN+rVV10", "starting_structure": "a calculated one from the Alexandria database"}, "values": {"is_altermagnet": false, "largest_spin_moment_within_a_sphere_μB": 3.06}, "ground_state": {"method": "r²SCAN+rVV10", "program": "dft", "energy_above_hull_meV_per_atom": 56, "magnetic_order": "antiferromagnetic"}, "notes_on_the_results": {"notes": ["In the calculated order, spins are parallel out to 3.91 Å, and opposed in all of the Cr–Cr pairs at 5.89 Å and in none at 6.69 Å. The real crystal's pattern can be another.", "It isn't an altermagnet, since a translation takes one spin's atoms to the other's, which makes the two spins' bands the same at every k-point. None of the orders that were searched is one."]}}